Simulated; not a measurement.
{"formula": "SrHfO3", "space_group": "Imma", "property": "lattice thermal conductivity", "of": {"temperature_K": 300}, "method": {"name": "harmonic phonons by finite displacements in r²SCAN", "program": "Our DFT code for the forces and phonopy 4.13 for the interpolation, with our own scripts for the force constants and sums", "known_error": "In our tests of r²SCAN, 11 of 136 crystals with a measured structure had an imaginary mode, and in 7 crystals whose lowest mode was at 20i to 73i cm⁻¹, VASP's lay within 9 cm⁻¹ of it."}, "notes": ["Wavevectors q are in the reciprocal axes of the conventional cell. After ≡ comes the shortest equivalent one.", "The values leave out spin–orbit coupling.", "The remaining notes are on the crystal's structure and ground state.", "The gap in r²SCAN is typically 20 to 30% too narrow, by our tests."], "caution": "Some of these results are doubtful; see the notes after them.", "values": {"conductivity_W_per_m_K": null}, "structure": {"cell": {"a": 5.791, "b": 8.135, "c": 5.809}, "sites": [["Sr", "4e", 0, 0.25, 0.4912], ["Hf", "4a", 0, 0, 0], ["O", "4e", 0, 0.25, 0.9233], ["O", "8g", 0.25, 0.0417, 0.25]], "relaxed_in": "r²SCAN", "starting_structure": "a calculated one from the Materials Project"}, "ground_state": {"method": "r²SCAN", "program": "our DFT code", "energy_above_hull_meV_per_atom": 0, "magnetic_order": "none"}, "notes_on_the_results": {"notes": ["No conductivity was calculated, since the Boltzmann equation needs every phonon to be real.", "There are imaginary modes at 1 of the 5 wavevectors that were calculated. The lowest calculated mode is 64i cm⁻¹ at the zone-boundary point q = (0, 0, 1) ≡ (0, 1, 0). It has 58% of its kinetic energy on O and 42% on Sr. O moves furthest. So the crystal would distort at 0 K, unless zero-point motion prevents it. Heat can make such a structure stable, which harmonic phonons can't show."]}, "run_times": {"this_property": ["Our DFT code, r²SCAN single point, 46 runs: from 10 s (10 atoms, 4×4×4 k-mesh) to 25 s (20 atoms, 32 k-points) on 4 vCPUs (AMD EPYC), summing to 15 min.", "Our DFT code, r²SCAN DFPT permittivity and Born charges with their ground state (10 atoms, 4×4×4 k-mesh, further k-points of its own for the field's response): 34 s on 4 vCPUs (AMD EPYC).", "phonopy, phonon spectrum and thermal properties from given force constants (10 atoms): 5 s on 4 vCPUs (AMD EPYC).", "phonopy, phonon density of states from given force constants (10 atoms): 3 s on 4 vCPUs (AMD EPYC).", "Together these used 65 vCPU-minutes."]}}